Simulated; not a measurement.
{"title": "Cl* + H* → HCl(g), at neighbouring atoms of two dimers in one row (Si–Cl and Si–H) on otherwise H-covered Si(001)-2×1", "sort": "recombinative desorption", "process": "epitaxy on Si from the vapour, or its doping, pretreatment or contamination", "equation": "Cl* + H* → HCl(g)", "surface": "H-covered Si(001)-2×1: rows of dimers, eight to a cell. Each dangling bond bears H, except at the reacting site. The site is neighbouring atoms of two dimers in one row (Si and Si), of which the first bears Cl and the second H. In the equation, * marks a group on the surface.", "series": [{"series": "recombinative desorption, as the reaction changes (crystal: Si; face: (001)-2×1; cover of the other sites: H; site: neighbouring atoms of two dimers in one row)", "what_changes": "the reaction", "here": "Cl* + H* → HCl(g), at neighbouring atoms of two dimers in one row (Si–Cl and Si–H)"}, {"series": "recombinative desorption, as the site changes (reaction: Cl* + H* → HCl(g); crystal: Si; face: (001)-2×1; cover of the other sites: H)", "what_changes": "the site", "here": "at neighbouring atoms of two dimers in one row (Si–Cl and Si–H)"}, {"series": "recombinative desorption, as the cover of the other sites changes (reaction: Cl* + H* → HCl(g); crystal: Si; face: (001)-2×1; at neighbouring atoms of two dimers in one row (Si–Cl and Si–H))", "what_changes": "the cover of the other sites", "here": "H"}, {"series": "recombinative desorption, as the crystal changes (reaction: Cl* + H* → HCl(g); face: (001)-2×1; cover of the other sites: H; site: neighbouring atoms of two dimers in one row)", "what_changes": "the crystal", "here": "Si, at neighbouring atoms of two dimers in one row (Si–Cl and Si–H)"}, {"series": "recombinative desorption, as the crystal changes (reaction: Cl* + H* → HCl(g); face: (001)-2×1; cover of the other sites: H; strain: that of growth on Si; at neighbouring atoms of two dimers in one row (Si–Cl and Si–H))", "what_changes": "the crystal", "here": "Si"}, {"series": "recombinative desorption, as the face changes (reaction: Cl* + H* → HCl(g); crystal: Si; cover of the other sites: H; at neighbouring atoms of two dimers in one row (Si–Cl and Si–H))", "what_changes": "the face", "here": "(001)-2×1"}, {"series": "recombinative desorption, as the site's atoms change (reaction: Cl* + H* → HCl(g); crystal: Si; face: (001)-2×1; cover of the other sites: H; site: neighbouring atoms of two dimers in one row)", "what_changes": "the site's atoms", "here": "at neighbouring atoms of two dimers in one row (Si–Cl and Si–H)"}, {"series": "recombinative desorption, as the strain changes (reaction: Cl* + H* → HCl(g); crystal: Si; face: (001)-2×1; cover of the other sites: H; at neighbouring atoms of two dimers in one row (Si–Cl and Si–H))", "what_changes": "the strain", "here": "none"}, {"series": "recombinative desorption, as the top layers change (reaction: Cl* + H* → HCl(g); crystal: Si; face: (001)-2×1; cover of the other sites: H; site: neighbouring atoms of two dimers in one row)", "what_changes": "the top layers", "here": "the crystal's own, at neighbouring atoms of two dimers in one row (Si–Cl and Si–H)"}, {"series": "recombinative desorption, as a guest atom changes (reaction: Cl* + H* → HCl(g); crystal: Si; face: (001)-2×1; cover of the other sites: H; at neighbouring atoms of two dimers in one row (Si–Cl and Si–H))", "what_changes": "a guest atom", "here": "none"}], "method": {"slab": "The slab has 7 atomic layers, and was built at the bulk's r²SCAN+rVV10 lattice constants. Its lowest two layers are held, as is the underside's ending of H. The top's reconstruction and cover were chosen, and weren't tested against others. For this record DFT relaxed all but the 64 held atoms of the slab's 160 (Si₁₁₂H₄₇Cl), in a periodic cell of 15.37 by 15.37 Å at 90° (2.36 nm²) that is 25 Å high.", "dft": "Plane-wave PAW DFT in our DFT code, with a cutoff of 510 eV (around which the plane waves fade out), the single k-point (0.25, 0.25), Gaussian smearing of 0.02 eV and a dipole correction. Each gas is one molecule in a box, at the same cutoff. Structures were converged on r²SCAN+rVV10's own forces, to 0.03 eV/Å unless a doubt says otherwise, by our optimiser, in which a learned potential only chooses the next point. Each energy is then a single point with a search for lower electronic states, magnetic ones included. The values in HSE06-D3(BJ), rev-vdW-DF2, RPBE and ωB97M-V are such single points on r²SCAN+rVV10's structures, and not those methods' own minima or saddles. RPBE has no dispersion term, so can put a state that dispersion binds, as it does a large adsorbed molecule, far too high.", "search": "Paths were searched with the potential PET-MAD (PET-MAD-S 1.6, learned from r²SCAN without spin), with D3(BJ) added. From 1 choice of reacting atoms it relaxed 283 poses with the bonds half made, tried to climb from 4 of them to saddles, and drove the bonds from 78 other starts, and found 1 path. One of the lowest paths was then tried in DFT. A path, or another reaction altogether, may exist.", "zero_point_terms": "They are harmonic, from the vibrations of 11 atoms at and around the reacting bonds, with all the others held. Each is for r²SCAN+rVV10's own states, and needn't suit a method whose value is between others."}, "known_errors": ["This sort of step missed our check against measurements. Against 6 measured barriers to the desorption of H₂ from Si, Ge and diamond, and of HCl and HBr from Ge, with zero-point terms added and the lowest of our mechanisms for each, r²SCAN+rVV10 was off by 0.33 eV on average (15% of their mean size), and too high in 4. On the same structures the error was 0.34 eV (15%) in HSE06-D3(BJ), 0.43 eV (19%) in rev-vdW-DF2, 0.49 eV (21%) in RPBE. Of 8 differences over 0.3 eV between those cases, r²SCAN+rVV10 had the right sign in 8, and was off by 0.63 eV (39%) on average. Most of the references rest on desorption peaks with an assumed prefactor, and are uncertain by about 15%. The largest misses, on diamond, are each for one mechanism. ", "In 94 random steps of this kind, a second search with two to four times the tries found a path more than 0.1 eV lower, or one with no barrier, in 6, where barriers averaged 1.0 eV. Six slower ones hadn't ended, and neither search can find a mechanism that wasn't among its routes.", "On our structures, mostly of non-metals, VASP's single points repeated 133 of r²SCAN+rVV10's barriers to 0.008 eV on average (1% of their mean size), and 159 reaction energies to 0.012 eV (1%). A finer k-mesh moved such values by under 0.01 eV on average (under 1%), and by 0.17 eV at most.", "Energies are electronic ones, extrapolated to no smearing, with no zero-point, thermal or entropy terms and no spin–orbit coupling. They hold for this slab and coverage, and the slab's size wasn't varied for this case."], "reacting_bonds": {"where_the_product's_search_began": "the two groups join and leave", "bonds_to_form": ["Cl160–H159"], "bonds_to_break": ["Si15–H159"], "bonds_free_to_break_or_stay": ["Si11–Cl160"]}, "outcome": "No path for this step was found, so the barrier is unknown. One search ended thus: “The path has a hump, at which no saddle was found.” The product is the lowest that a separate search with the potential found, relaxed by DFT.", "values": [{"quantity": "barrier", "definition": "No path was found.", "eV": null}, {"quantity": "reaction energy", "definition": "The energy of the products apart less that of the surface before the step. It's negative where the step releases energy. The surface after is the lowest of 3 relaxed forms.", "eV": {"r²SCAN+rVV10": 3.16, "HSE06-D3(BJ)": 3.15, "rev-vdW-DF2": 3.1, "RPBE": 2.75, "ωB97M-V": 3.51}, "agreement": "The slab's 4 methods with dispersion agree on the sign, and span 0.41 eV, or 13% of r²SCAN+rVV10's value. RPBE, without dispersion, has the same sign as r²SCAN+rVV10.", "zero_point_term_to_add_eV": {"r²SCAN+rVV10": -0.08}}], "states": {"about": "All of these are r²SCAN+rVV10's, unless a key names another method. An atom's number is its place in the cell, and a bonded neighbour is any atom within about 1.3 times the sum of the covalent radii, which at a saddle can be a mere contact. Energies count from the surface before the step, with any arriving gas far away. Stiff vibrations are the harmonic ones above 1300 cm⁻¹, of the atoms around the reacting bonds alone. Bader's charges are left out where their basins were doubtful, and on a slab with covalent bonds between like atoms, where their signs can mislead. Löwdin's are on another scale, and are too positive by the electrons that their orbitals miss, as their mean shows. Atoms' moments are Hirshfeld's. A slab's gap and edges are those of the whole thin slab at its k-points, surface states and underside included, so they aren't the material's own. Those points omit Γ, so they can overstate even the slab's gap, and serve only to compare states. Where a molecule has no bound empty level, its LUMO is a state of its box. The dipole is the whole cell's, and is positive where its positive end is on top.", "in_order": [{"state": "the surface before the step", "is": "a minimum", "energy_eV": 0.0, "lengths_Å": {"Cl160–H159": 3.88, "Si15–H159": 1.49, "Si11–Cl160": 2.09}, "stiff_vibrations_per_cm": [2158, 2163, 2167], "bonded_neighbours_Å": {"Si11": "Cl160 2.09, Si23 2.35, Si27 2.35, Si12 2.41", "Si15": "H159 1.49, Si27 2.36, Si31 2.36, Si16 2.41", "H159": "Si15 1.49", "Cl160": "Si11 2.09"}, "loewdin_charges_e": {"Si11": 0.37, "Si15": 0.15, "H159": -0.04, "Cl160": -0.25, "mean of all atoms": 0.04}, "gap_eV": {"r²SCAN+rVV10": 1.96, "HSE06-D3(BJ)": 2.42}, "band_edges_from_the_vacuum_eV": {"r²SCAN+rVV10": {"highest_filled": -5.47, "lowest_empty": -3.51}, "HSE06-D3(BJ)": {"highest_filled": -5.73, "lowest_empty": -3.31}}, "dipole_e_Å": 0.07}, {"state": "the surface after the step", "is": "a minimum", "stiff_vibrations_per_cm": [2157, 2159], "bonded_neighbours_Å": {"Si11": "Si27 2.34, Si23 2.34, Si12 2.40", "Si15": "Si27 2.34, Si31 2.34, Si16 2.40"}, "loewdin_charges_e": {"Si11": 0.03, "Si15": 0.03, "mean of all atoms": 0.04}, "moments_muB": {"cell": 0.0, "Si15": 0.57, "Si11": -0.57}, "gap_eV": {"r²SCAN+rVV10": 1.26, "HSE06-D3(BJ)": 1.58}, "band_edges_from_the_vacuum_eV": {"r²SCAN+rVV10": {"highest_filled": -5.15, "lowest_empty": -3.89}, "HSE06-D3(BJ)": {"highest_filled": -5.32, "lowest_empty": -3.74}}, "dipole_e_Å": 0.19}, {"state": "the leaving gas", "is": "a molecule of HCl", "lengths_Å": {"Cl160–H159": 1.28}, "stiff_vibrations_per_cm": [2975], "bonded_neighbours_Å": {"H159": "Cl160 1.28", "Cl160": "H159 1.28"}, "loewdin_charges_e": {"H159": 0.28, "Cl160": -0.19, "mean of all atoms": 0.05}, "homo_lumo_gap_eV": {"r²SCAN+rVV10": 7.77, "HSE06-D3(BJ)": 8.29}}]}, "structures": {"about": "Positions in Å of the reacting groups and the atoms that hold them, with the vacuum along +z. The slab is periodic in its plane, so two bonded atoms may be printed a cell apart. The minima and saddles are r²SCAN+rVV10's.", "the surface before the step": "Si11 8.41 7.69 14.95; Si12 10.82 7.69 14.98; Si15 8.41 11.53 14.99; Si16 10.81 11.53 14.99; Si23 7.79 5.76 13.76; Si27 7.79 9.62 13.76; Si31 7.80 13.45 13.77; H159 7.87 11.52 16.38; Cl160 7.64 7.69 16.89", "the surface after the step": "Si11 8.42 7.68 14.93; Si12 10.82 7.68 14.99; Si15 8.42 11.54 14.93; Si16 10.82 11.54 14.98; Si23 7.79 5.76 13.76; Si27 7.77 9.61 13.79; Si31 7.79 13.46 13.76"}, "run_times": ["relaxations with the learned potential PET-MAD and D3(BJ) (160 atoms): 24 s on 8 vCPUs (Intel Xeon).", "search for the step's paths with the learned potential PET-MAD and D3(BJ), 2 runs (160 atoms): 3,636 to 9,549 s each on 16 vCPUs (Intel Xeon).", "search for the lowest product with the learned potential PET-MAD and D3(BJ) (160 atoms): 123 s on 16 vCPUs (AMD EPYC).", "r²SCAN+rVV10 relaxation in our DFT code, with the learned potential PET-MAD choosing the steps, 13 runs (158 to 160 atoms): 55 to 291 s each on 16 vCPUs (AMD EPYC).", "r²SCAN+rVV10 single point in our DFT code, with a search for lower electronic states, 14 runs (158 to 160 atoms): 129 to 429 s each on 16 vCPUs (AMD EPYC, Intel Xeon).", "r²SCAN+rVV10 relaxation of a molecule in our DFT code, with the learned potential PET-MAD choosing the steps (2 atoms): 21 s on 8 vCPUs (Intel Xeon).", "r²SCAN+rVV10 single point of a molecule in our DFT code, with a search for lower electronic states (2 atoms): 20 s on 8 vCPUs (Intel Xeon).", "rev-vdW-DF2 single point of a molecule in our DFT code, with a search for lower electronic states (2 atoms): 12 s on 8 vCPUs (AMD EPYC).", "RPBE single point of a molecule in our DFT code, with a search for lower electronic states (2 atoms): 5 s on 8 vCPUs (AMD EPYC).", "HSE06-D3(BJ) single point of a molecule in our DFT code, with a search for lower electronic states (2 atoms): 11 s on 8 vCPUs (AMD EPYC).", "ωB97M-V single point of a molecule in our DFT code, with a search for lower electronic states (2 atoms): 29 s on 8 vCPUs (AMD EPYC).", "rev-vdW-DF2 single point in our DFT code, with a search for lower electronic states, 4 runs (158 to 160 atoms): 53 to 179 s each on 16 vCPUs (AMD EPYC).", "RPBE single point in our DFT code, with a search for lower electronic states, 4 runs (158 to 160 atoms): 43 to 144 s each on 16 vCPUs (AMD EPYC).", "HSE06-D3(BJ) single point in our DFT code, with a search for lower electronic states, 4 runs (158 to 160 atoms): 19 to 22 s each on one H200.", "ωB97M-V single point in our DFT code, with a search for lower electronic states, 4 runs (158 to 160 atoms): 58 to 79 s each on one H200.", "r²SCAN+rVV10 force constants by finite differences in our DFT code, 4 runs (158 to 160 atoms): 541 to 3,143 s each on 16 vCPUs (AMD EPYC).", "r²SCAN+rVV10 force constants by finite differences in our DFT code (2 atoms): 21 s on 8 vCPUs (AMD EPYC).", "r²SCAN+rVV10 search for saddles and their ends in our DFT code, with the learned potential PET-MAD choosing the steps (160 atoms): 5,700 s on 16 vCPUs (AMD EPYC)."]}